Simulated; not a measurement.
{"formula": "Ni3Pb2Se2", "space_group": "R-3m", "property": "Bader charges", "method": {"name": "r²SCAN, with Bader's analysis of the density", "program": "our DFT code", "known_error": "In our tests on over 100 crystals, our DFT code's and VASP's mean charges of an element differed by 0.01 e in the median, and by about 0.3 e at most, in perchlorates, where our DFT code's match a calculation with all the electrons."}, "notes": ["Sites are numbered by element in the order of the structure's list, and are given only where an element's atoms differ by 0.05 e or more.", "A Bader charge is not an oxidation state: in a salt it's usually smaller, and in an alloy it also counts how the atoms share the space.", "Our own script averages the atoms' charges, and gives any maximum of the density on a bond between two like atoms of a non-metal or metalloid to those atoms.", "Electrons between the atoms, as in an electride, count as an atom's unless the density has a maximum there.", "The values leave out spin–orbit coupling."], "caution": "The crystal's structure or ground state is in some doubt; see the notes after the results.", "values": {"mean_charges_e": {"Ni": 0.07, "Pb": 0.54, "Se": -0.65}, "charges_of_unlike_sites_e": {"Pb1": 0.58, "Pb2": 0.5}, "mean_basin_volumes_Å3": {"Ni": 13.0, "Pb": 23.4, "Se": 23.2}}, "structure": {"cell": {"a": 5.657, "c": 14.326}, "sites": [["Ni", "9d", 0.5, 0, 0.5], ["Pb", "3a", 0, 0, 0], ["Pb", "3b", 0, 0, 0.5], ["Se", "6c", 0, 0, 0.2782]], "relaxed_in": "r²SCAN", "starting_structure": "a measured one from the Crystallography Open Database"}, "ground_state": {"method": "r²SCAN", "program": "our DFT code", "energy_above_hull_meV_per_atom": 115, "magnetic_order": "ferromagnetic", "kind_of_order_is_decided_in_this_method": false}, "notes_on_the_results": {"notes": ["The remaining notes are on the crystal's structure and ground state.", "The magnetic order is undecided, since the lowest states are too close to rank with confidence. DFT often gives a metal weak moments that the real one lacks, so this one's may not be real.", "The moments vanish in a run with spin–orbit coupling, so the magnetic order that is given may exist only without it."]}, "run_times": {"this_property": ["Our DFT code, r²SCAN single point with Bader charges (7 atoms, 9×9×9 k-mesh, spin-polarised): 75 s on 4 vCPUs (AMD EPYC)."]}}